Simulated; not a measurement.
{"formula": "ScHf2Co3", "space_group": "P-3m1", "property": "magnetic ground state among collinear orders", "method": {"name": "r²SCAN", "program": "dft", "known_error": "On metals of V to Ni other than oxides and halides in our tests, it told rightly whether a magnet has a net moment or is an antiferromagnet in 82 of 96, made strong magnets' net moments 14% too large on average, and gave moments to 13 of 22 that have no magnetic order. Its competing phases and elements may have used any of our builds. Put on one zero, their energies agreed within 0.13 meV per atom in nine of ten, but about one magnetic run in fifty ended in another state."}, "notes": ["The moments are spins alone, and a site's is that within a sphere whose radius is about 0.4 of its atom's shortest bond.", "A label such as Hf1 counts that element's sites, in the structure's order.", "The values with spin–orbit coupling rest on a further run, with no atom moved and the spins started along c. All the others leave it out.", "The polarisation is averaged over about 0.1 eV.", "Moments that are too large can reverse the polarisation's sign, as they do in iron.", "r²SCAN puts the magnetic metals Cr, Fe and Co too low in energy beside many of their compounds, so one that has been made can seem unstable, most of all where that element is among its competing phases.", "In our tests r²SCAN made most magnetic metals' net moments too large, a few by over half. A weak moment can be several times too large, and even a large one may not be real."], "caution": "Some of these results are doubtful; see the notes after them.", "structure": {"cell": {"a": 4.464, "c": 10.936}, "sites": [["Sc", "2d", "1/3", "2/3", 0.1652], ["Hf", "1a", 0, 0, 0], ["Hf", "1b", 0, 0, 0.5], ["Hf", "2d", "1/3", "2/3", 0.6696], ["Co", "2c", 0, 0, 0.2528], ["Co", "2d", "1/3", "2/3", 0.4199], ["Co", "2d", "1/3", "2/3", 0.917]], "relaxed_in": "r²SCAN", "starting_structure": "a calculated one from the Alexandria database"}, "values": {"magnetic_order": "ferromagnetic", "kind_of_order_is_decided_in_this_method": true, "net_moment_μB_per_formula_unit": 2.13, "magnetisation_T": 0.26, "site_moments_μB": {"Sc": -0.25, "Hf1": -0.25, "Hf2": -0.21, "Hf3": -0.23, "Co1": 1.29, "Co2": 1.33, "Co3": 1.29}, "spin_polarisation_at_fermi_level_percent": 69, "with_spin_orbit": {"sizes_of_spin_moments_μB": {"Sc": 0.25, "Hf": 0.23, "Co": 1.29}, "net_spin_moment_μB_per_formula_unit": 2.07}, "without_it_on_the_same_k_points": {"sizes_of_spin_moments_μB": {"Sc": 0.26, "Hf": 0.24, "Co": 1.29}, "net_spin_moment_μB_per_formula_unit": 2.02}, "list_of_orders": [{"order": "parallel spins", "energy_meV_per_magnetic_atom": 0}, {"order": "spins opposed in all of the Co2–Co2 pairs at 3.12 Å, none of the Co3–Co3 pairs at 3.15 Å and none of the Co1–Co2 pairs at 3.16 Å", "energy_meV_per_magnetic_atom": 33}, {"order": "spins opposed in none of the Co2–Co2 pairs at 3.12 Å, all of the Co3–Co3 pairs at 3.15 Å and none of the Co1–Co2 pairs at 3.16 Å", "energy_meV_per_magnetic_atom": 52}]}, "ground_state": {"method": "r²SCAN", "program": "dft", "energy_above_hull_meV_per_atom": 3}, "notes_on_the_results": {"notes": ["By their coarse meshes of k-points, the list's energies can be several meV off.", "This is the lowest state found from 34 collinear starts. The list's distances and energies, per Co, are from rougher runs with fewer k-points, on the structure relaxed from parallel spins. With the two compared states relaxed and with the full k-points, the best other state lies 30 meV per Co higher. The best other state turns over less often than the simplest orders do, as with two layers up and two down, or unevenly, as with one spin in four. Against parallel spins, the lowest of the simplest lies at +88 meV per Co with the full k-points. The list leaves out further states, from +63 up."]}}